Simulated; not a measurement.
{"formula": "Cs2MnV2O6Br2", "space_group": "Cmm2", "property": "shifts of the vibrations at Γ with pressure", "method": {"name": "harmonic modes at Γ, from force constants by displacements in r²SCAN+U, in cells with 2% less and more volume, with the shape and atoms relaxed, in the same magnetic order", "program": "The DFT code, with our own scripts for the modes and their slopes", "known_error": "We haven't tested a magnet's slopes against measurement, but in 14 insulators without moments, half of 62 measured slopes, all under 10 cm⁻¹ per GPa, were met within 0.4."}, "notes": ["A Grüneisen parameter is −d ln ν/d ln V, and a slope is that times the frequency over the bulk modulus, both at zero pressure and 0 K.", "Under 50 cm⁻¹ neither a Grüneisen parameter nor a slope counts as a value, since a small error in the forces can change them much.", "In our tests, two codes' Grüneisen parameters differed by up to 0.15 for lines above 170 cm⁻¹, and mostly by up to 0.4 for those from 90 to 150, and none under 90 was compared. For a line near 90 cm⁻¹ that pressure softens fast, they were −5.9 and −4.4.", "Polar modes are taken at their transverse frequencies.", "The magnetic order lowers the symmetry, and so splits some lines. Their means are given.", "The remaining notes are on the crystal's structure and ground state.", "In our tests on oxides of divalent Mn or Ni, the gap in r²SCAN with a U was mostly too narrow, by up to 1.8 eV.", "r²SCAN+U can choose the wrong magnetic order, or give one to a crystal that really has none."], "caution": "Some of these results are doubtful; see the notes after them.", "structure": {"cell": {"a": 5.671, "b": 17.862, "c": 5.724}, "sites": [["Cs", "4e", 0, 0.3656, 0], ["Mn", "2a", 0, 0, 0.467], ["V", "4e", 0, 0.1999, 0.4943], ["O", "4c", 0.25, 0.25, 0.3833], ["O", "4e", 0, 0.1117, 0.3972], ["O", "4e", 0, 0.2018, 0.7769], ["Br", "2a", 0, 0, 0.9275], ["Br", "2b", 0, 0.5, 0.4745]], "relaxed_in": "r²SCAN+U (U = 1.7 eV on Mn and 1 eV on V)", "starting_structure": "a calculated one from the Materials Project"}, "values": {"highest_mode_slope_cm-1_per_GPa": -1.9, "highest_mode_gruneisen_parameter": -0.03, "least_gruneisen_parameter_of_modes_from_50_cm-1": null, "modes": [{"frequency_cm-1": 25, "symmetry": "B1", "allowed_in": "Raman and infrared", "gruneisen_parameter": null, "slope_cm-1_per_GPa": null, "kinetic_energy_and_motion": "O 46%, Br 26%, Cs 16%"}, {"frequency_cm-1": 43, "symmetry": "A2", "allowed_in": "Raman", "gruneisen_parameter": null, "slope_cm-1_per_GPa": null, "kinetic_energy_and_motion": "Cs 99%"}, {"frequency_cm-1": 49, "symmetry": "B2", "allowed_in": "Raman and infrared", "gruneisen_parameter": null, "slope_cm-1_per_GPa": null, "kinetic_energy_and_motion": "Cs 89%"}, {"frequency_cm-1": 49, "symmetry": "B1", "allowed_in": "Raman and infrared", "gruneisen_parameter": null, "slope_cm-1_per_GPa": null, "kinetic_energy_and_motion": "Mn 40%, V 20%, O 19%"}, {"frequency_cm-1": 56, "symmetry": "B1", "allowed_in": "Raman and infrared", "gruneisen_parameter": 3.5, "slope_cm-1_per_GPa": 10.7, "kinetic_energy_and_motion": "Mn 41%, O 18%, Cs 17%"}, {"frequency_cm-1": 59, "symmetry": "A1", "allowed_in": "Raman and infrared", "gruneisen_parameter": 0.9, "slope_cm-1_per_GPa": 3.0, "kinetic_energy_and_motion": "Cs 51%, Br 25%, Mn 19%"}, {"frequency_cm-1": 65, "symmetry": "A1", "allowed_in": "Raman and infrared", "gruneisen_parameter": 2.0, "slope_cm-1_per_GPa": 7.1, "kinetic_energy_and_motion": "Cs 47%, Br 20%"}, {"frequency_cm-1": 66, "symmetry": "B2", "allowed_in": "Raman and infrared", "gruneisen_parameter": 1.7, "slope_cm-1_per_GPa": 6.3, "kinetic_energy_and_motion": "Br 86%"}, {"frequency_cm-1": 69, "symmetry": "B2", "allowed_in": "Raman and infrared", "gruneisen_parameter": 2.6, "slope_cm-1_per_GPa": 10.1, "kinetic_energy_and_motion": "Cs 58%"}, {"frequency_cm-1": 72, "symmetry": "A1", "allowed_in": "Raman and infrared", "gruneisen_parameter": 1.1, "slope_cm-1_per_GPa": 4.5, "kinetic_energy_and_motion": "Cs 45%, V 17%, O 16%"}, {"frequency_cm-1": 77, "symmetry": "B1", "allowed_in": "Raman and infrared", "gruneisen_parameter": -0.2, "slope_cm-1_per_GPa": -0.8, "kinetic_energy_and_motion": "Br 70%, O 16%"}, {"frequency_cm-1": 87, "symmetry": "B2", "allowed_in": "Raman and infrared", "gruneisen_parameter": 1.1, "slope_cm-1_per_GPa": 5.2, "kinetic_energy_and_motion": "Br 67%"}, {"frequency_cm-1": 89, "symmetry": "A1", "allowed_in": "Raman and infrared", "gruneisen_parameter": 0.7, "slope_cm-1_per_GPa": 3.4, "kinetic_energy_and_motion": "Br 54%, Mn 19%, Cs 16%"}, {"frequency_cm-1": 109, "symmetry": "B2", "allowed_in": "Raman and infrared", "gruneisen_parameter": 1.5, "slope_cm-1_per_GPa": 9.3, "kinetic_energy_and_motion": "O 65%, V 25%"}, {"frequency_cm-1": 113, "symmetry": "A1", "allowed_in": "Raman and infrared", "gruneisen_parameter": null, "slope_cm-1_per_GPa": null, "kinetic_energy_and_motion": "O 40%, Mn 33%, Br 18%"}, {"frequency_cm-1": 117, "symmetry": "A2", "allowed_in": "Raman", "gruneisen_parameter": 0.7, "slope_cm-1_per_GPa": 4.5, "kinetic_energy_and_motion": "O 86%"}, {"frequency_cm-1": 126, "symmetry": "B1", "allowed_in": "Raman and infrared", "gruneisen_parameter": -0.2, "slope_cm-1_per_GPa": -1.4, "kinetic_energy_and_motion": "Br 59%, O 36%"}, {"frequency_cm-1": 142, "symmetry": "A1", "allowed_in": "Raman and infrared", "gruneisen_parameter": null, "slope_cm-1_per_GPa": null, "kinetic_energy_and_motion": "Br 48%, O 37%"}, {"frequency_cm-1": 207, "symmetry": "B2", "allowed_in": "Raman and infrared", "gruneisen_parameter": 0.18, "slope_cm-1_per_GPa": 2.1, "kinetic_energy_and_motion": "O 45%, V 38%, Mn 17%"}, {"frequency_cm-1": 209, "symmetry": "A2", "allowed_in": "Raman", "gruneisen_parameter": -0.61, "slope_cm-1_per_GPa": -7.1, "kinetic_energy_and_motion": "O 98%"}, {"frequency_cm-1": 219, "symmetry": "B1", "allowed_in": "Raman and infrared", "gruneisen_parameter": 0.25, "slope_cm-1_per_GPa": 3.0, "kinetic_energy_and_motion": "O 96%"}, {"frequency_cm-1": 271, "symmetry": "B2", "allowed_in": "Raman and infrared", "gruneisen_parameter": 0.24, "slope_cm-1_per_GPa": 3.6, "kinetic_energy_and_motion": "O 64%, Mn 33%"}, {"frequency_cm-1": 322, "symmetry": "A1", "allowed_in": "Raman and infrared", "gruneisen_parameter": -0.6, "slope_cm-1_per_GPa": -10.6, "kinetic_energy_and_motion": "O 64%, V 35%"}, {"frequency_cm-1": 322, "symmetry": "B1", "allowed_in": "Raman and infrared", "gruneisen_parameter": -0.15, "slope_cm-1_per_GPa": -2.7, "kinetic_energy_and_motion": "O 76%, V 24%"}, {"frequency_cm-1": 337, "symmetry": "A2", "allowed_in": "Raman", "gruneisen_parameter": 0.05, "slope_cm-1_per_GPa": 0.9, "kinetic_energy_and_motion": "O 86%"}, {"frequency_cm-1": 355, "symmetry": "A1", "allowed_in": "Raman and infrared", "gruneisen_parameter": 0.12, "slope_cm-1_per_GPa": 2.5, "kinetic_energy_and_motion": "O 88%"}, {"frequency_cm-1": 368, "symmetry": "B2", "allowed_in": "Raman and infrared", "gruneisen_parameter": 0.07, "slope_cm-1_per_GPa": 1.5, "kinetic_energy_and_motion": "O 82%, V 18%"}, {"frequency_cm-1": 381, "symmetry": "B2", "allowed_in": "Raman and infrared", "gruneisen_parameter": -0.32, "slope_cm-1_per_GPa": -6.8, "kinetic_energy_and_motion": "O 65%, Mn 21%"}, {"frequency_cm-1": 516, "symmetry": "A1", "allowed_in": "Raman and infrared", "gruneisen_parameter": 0.09, "slope_cm-1_per_GPa": 2.4, "kinetic_energy_and_motion": "O 66%, V 34%"}, {"frequency_cm-1": 560, "symmetry": "A2", "allowed_in": "Raman", "gruneisen_parameter": 0.15, "slope_cm-1_per_GPa": 4.6, "kinetic_energy_and_motion": "V 71%, O 29%"}, {"frequency_cm-1": 689, "symmetry": "B1", "allowed_in": "Raman and infrared", "gruneisen_parameter": 0.41, "slope_cm-1_per_GPa": 15.5, "kinetic_energy_and_motion": "O 79%, V 21%; stretches V–O"}, {"frequency_cm-1": 858, "symmetry": "B2", "allowed_in": "Raman and infrared", "gruneisen_parameter": 0.32, "slope_cm-1_per_GPa": 15.1, "kinetic_energy_and_motion": "O 72%, V 28%; stretches V–O"}, {"frequency_cm-1": 910, "symmetry": "B2", "allowed_in": "Raman and infrared", "gruneisen_parameter": 0.26, "slope_cm-1_per_GPa": 13.3, "kinetic_energy_and_motion": "O 86%; stretches V–O"}, {"frequency_cm-1": 948, "symmetry": "A1", "allowed_in": "Raman and infrared", "gruneisen_parameter": 0.21, "slope_cm-1_per_GPa": 11.2, "kinetic_energy_and_motion": "O 74%, V 26%; stretches V–O"}, {"frequency_cm-1": 973, "symmetry": "B2", "allowed_in": "Raman and infrared", "gruneisen_parameter": 0.01, "slope_cm-1_per_GPa": 0.7, "kinetic_energy_and_motion": "O 81%, V 19%; stretches V–O"}, {"frequency_cm-1": 999, "symmetry": "A1", "allowed_in": "Raman and infrared", "gruneisen_parameter": -0.03, "slope_cm-1_per_GPa": -1.9, "kinetic_energy_and_motion": "O 75%, V 25%; stretches V–O"}], "bulk_modulus_GPa": 18, "percent_change_of_axes_for_1_percent_of_volume": {"a": 0.12, "b": -0.17, "c": 1.05}}, "ground_state": {"method": "r²SCAN+U", "program": "dft", "energy_above_hull_meV_per_atom": 11, "magnetic_order": "antiferromagnetic"}, "notes_on_the_results": {"notes": ["The lines at 113 and 142 cm⁻¹ move too unevenly on the two sides to have a single slope. Squeezing and stretching give Grüneisen parameters of −1.83 and −4.63 at 113 cm⁻¹; 0.80 and −0.43 at 142 cm⁻¹. Any other figure for such a line is the mean of the two sides', and counts as no value.", "In its harmonic spectrum, by frozen waves, a mode at Γ or on the zone's boundary is too soft, beside the calculation's noise, to be sure of its frequency or that it's real."]}, "run_times": {"this_property": ["r²SCAN+U relaxation in a fixed cell, 9 runs (26 atoms, 75 k-points, spin-polarised): from 88 s (4 steps) to 2.0 min (6 steps) on 16 vCPUs (AMD EPYC), summing to 16 min.", "r²SCAN+U finite-difference Γ-point phonons with their ground state, 3 runs (26 atoms, 32 k-points, spin-polarised): 13 to 38 min each on 16 vCPUs (Intel Xeon), summing to 77 min.", "Together these used 25 vCPU-hours."]}}